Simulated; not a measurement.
{"formula": "BaBi2Nb2O9", "space_group": "I4/mmm", "property": "surface energy and band edges", "of": {"face": "(1 0 2)", "termination": "NbO3, with Bi at 0.27 Å beneath it as cut"}, "method": {"name": "r²SCAN on a slab, with HSE06 for the band edges that are marked so", "program": "dft", "known_error": "In our tests on ten faces, ionisation energies were on average 0.4 eV off in HSE06 and 0.8 in r²SCAN, and up to 1.1 and 1.7 too low (MgO), and seven faces' affinities 0.3 and 0.4 eV off on average, and up to 0.9 and 1.2; the surface energy is untested."}, "notes": ["The band edges are the crystal's own, and leave out the face's states in the gap.", "The slab is bare and stoichiometric. A learned potential (PET-OMat) chose its cut and starting positions, from which r²SCAN relaxed it, with its middle held. A reconstruction may have been missed.", "The remaining notes are on the crystal's structure and ground state.", "The gap in r²SCAN is typically 20 to 30% too narrow, by our tests."], "caution": "Some of these results are doubtful; see the notes after them.", "structure": {"cell": {"a": 3.943, "c": 24.663}, "sites": [["Ba", "2a", 0, 0, 0], ["Bi", "4e", 0, 0, 0.2012], ["Nb", "4e", 0, 0, 0.4105], ["O", "2b", 0, 0, 0.5], ["O", "4d", 0, 0.5, 0.25], ["O", "4e", 0, 0, 0.3351], ["O", "8g", 0, 0.5, 0.0822]], "relaxed_in": "r²SCAN", "starting_structure": "a calculated one from the Open Quantum Materials Database", "slab": {"atoms": 126, "thickness_A": 16.9, "surface_cell": {"a": 3.94, "b": 25.89, "gamma": 90.0}}}, "values": {"surface_energy_J_per_m2": 1.35, "ionisation_energy_eV": 4.65, "electron_affinity_eV": 2.74, "ionisation_energy_hse06_eV": 5.26, "electron_affinity_hse06_eV": 2.42, "gap_at_face_eV": 0.3, "filled_surface_states_above_valence_top_eV": 0.44, "empty_surface_states_below_conduction_bottom_eV": 1.16, "tensile_surface_stress_averaged_over_directions_N_per_m": 0.2, "outer_atoms_move_out_from_slab_middle_A": {"O": {"least": -0.24, "greatest": 0.64}, "Nb": 0.11}}, "ground_state": {"method": "r²SCAN", "program": "dft", "energy_above_hull_meV_per_atom": 21, "magnetic_order": "none"}, "notes_on_the_results": {"notes": ["The surface energy isn't converged with thickness: a thinner slab gives 1.5 J/m².", "Relaxed in a learned potential, the crystal itself gains a little by distorting, which may have lowered this surface energy by up to 0.12 J/m².", "The surface stress isn't converged with thickness: a thinner slab gives 1.0 N/m.", "The cut breaks 7.8 Ba–O (2.79 to 2.83 Å), 5.9 Nb–O (1.86 to 1.98 Å) and 3.9 Bi–O (2.31 Å) bonds per nm², besides 7.8 Bi–O (2.93 Å) contacts, for the two new faces together.", "The values leave out spin–orbit coupling, which takes the crystal's gap from 1.90 to 1.89 eV, and can move both band edges.", "Another cut of this face, which the learned potential puts about as low or lower, wasn't calculated to the end or failed a check.", "The remaining notes are on the crystal's structure and ground state.", "The crystal lies 21 meV per atom above another structure of this formula, one from the Materials Project in space group Cmc2_1."]}, "run_times": {"this_property": ["The learned potential PET-OMat, first guess at the structure, which DFT may not use (14 atoms): 7 s on 4 vCPUs (AMD EPYC).", "The learned potential PET-OMat, screening and relaxations of candidate slabs, 4 runs (at most 128 atoms): from 99 s (1 face) to 16 min (13 faces) on 16 vCPUs, summing to 23 min.", "r²SCAN single point, 13 runs: from 52 s (14 atoms, 1,200 k-points) to 11 min (126 atoms, 42 k-points, cell with vacuum) on 16 vCPUs (Intel Xeon), summing to 48 min.", "r²SCAN single point, 4 runs: from 16 s (14 atoms, 72 k-points) to 49 s (56 atoms, 3 k-points, cell with vacuum) on 4 vCPUs (Intel Xeon), summing to 2.0 min.", "r²SCAN relaxation in a fixed cell, 7 runs (cell with vacuum): from 56 s (56 atoms, 6 k-points, 8 steps) to 7.6 min (126 atoms, 20 k-points, 10 steps) on 16 vCPUs (Intel Xeon), summing to 24 min.", "r²SCAN single point with band energies, 3 runs (cell with vacuum): from 3.2 min (112 atoms, 8 k-points, bands at 18 k-points) to 6.5 min (126 atoms, 42 k-points, bands at 15 k-points) on 16 vCPUs (Intel Xeon), summing to 14 min.", "r²SCAN single point with band energies (14 atoms, 49 k-points, bands at 1 k-point): 8 s on 4 vCPUs (Intel Xeon).", "HSE06 single point with band energies (14 atoms, 49 k-points, bands at 2 k-points): 27 s on 16 vCPUs (Intel Xeon).", "HSE06 single point, 2 runs (cell with vacuum): 1.9 min (56 atoms, 3 k-points) and 16 min (84 atoms, 6 k-points) on 16 vCPUs (Intel Xeon).", "Together these used 34 vCPU-hours.", "These runs were for 5 cuts of its faces together."]}}